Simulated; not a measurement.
{"formula": "Ag3NbTe2Se2", "space_group": "Cmm2", "property": "effective masses", "method": {"name": "r²SCAN+rVV10 without spin–orbit coupling or phonons, as the bare bands' conductivity masses, averaged over each edge's carriers at 300 K", "program": "The DFT code and BoltzTraP2 26.3.1", "known_error": "In our tests against HSE06 with spin–orbit coupling, r²SCAN's mean masses were 8% off for the electrons of 12 semiconductors and 13% off for the holes of nine, which were mostly too light."}, "notes": ["A carrier's mass is the harmonic mean over directions.", "The distance to the next band is the least at one k-point, among the states within 0.1 eV of the edge.", "Spin–orbit coupling on its heavy atoms can change the masses markedly.", "Coordinates of k are in the reciprocal axes of the conventional cell.", "The remaining notes are on the crystal's structure and ground state.", "r²SCAN+rVV10 puts Cu's and Ag's filled d levels too high, so such a compound's gap is typically 0.6 to 1.1 eV too narrow, and can close."], "structure": {"cell": {"a": 8.57, "b": 9.068, "c": 6.213}, "sites": [["Ag", "2a", 0, 0, 0], ["Ag", "4c", 0.25, 0.25, 0.4936], ["Nb", "2a", 0, 0, 0.499], ["Te", "4d", 0.2607, 0, 0.2481], ["Se", "4e", 0, 0.2218, 0.7291]], "relaxed_in": "r²SCAN+rVV10", "starting_structure": "a calculated one, made by putting other elements into a structure from the Materials Project or the Crystallography Open Database and relaxing it with the learned potential PET-OMat"}, "values": {"electron_mass_mₑ": 1.2, "electron_masses_by_direction_mₑ": {"along a": 0.84, "along b": 1.2, "along c": 1.7}, "electron_density_of_states_mass_mₑ": 1.4, "effective_density_of_conduction_states_at_300_K_per_cm3": 4.2e+19, "conduction_bottom_at": "zone-boundary point k = (0, 0, 0.5)", "distance_to_the_next_conduction_band_eV": 0.33, "hole_mass_mₑ": 0.55, "hole_masses_by_direction_mₑ": {"along a": 0.42, "along c": 0.52, "along b": 0.86}, "hole_density_of_states_mass_mₑ": 0.56, "effective_density_of_valence_states_at_300_K_per_cm3": 1e+19, "valence_top_at": "zone-boundary point k = (0, 1, 0.5)", "distance_to_the_next_valence_band_eV": 0.03}, "ground_state": {"method": "r²SCAN+rVV10", "program": "dft", "energy_above_hull_meV_per_atom": 75, "magnetic_order": "none"}, "run_times": {"this_property": ["r²SCAN+rVV10 single point with band energies, 2 runs (8 atoms, 36 k-points): 19 s (bands at 34 k-points) and 22 s (bands at 48 k-points) on 4 vCPUs (AMD EPYC).", "r²SCAN+rVV10 single point with band energies, 4 runs (8 atoms, 36 k-points): from 14 s to 26 s (both of those: bands at 320 k-points) on 16 vCPUs (AMD EPYC), summing to 85 s.", "BoltzTraP2, band interpolation and Boltzmann transport (8 atoms, 5 bands, 570 irreducible k-points): 17 s on 4 vCPUs (Intel Xeon).", "Together these used 27 vCPU-minutes."]}}